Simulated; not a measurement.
{"formula": "Li2AgSn2", "space_group": "I4_1/amd", "property": "Bader charges", "method": {"name": "r²SCAN, with Bader's analysis of the density", "program": "our DFT code", "known_error": "In our tests on over 100 crystals, our DFT code's and VASP's mean charges of an element differed by 0.01 e in the median, and by about 0.3 e at most, in perchlorates, where our DFT code's match a calculation with all the electrons."}, "notes": ["A Bader charge is not an oxidation state: in a salt it's usually smaller, and in an alloy it also counts how the atoms share the space.", "Our own script averages the atoms' charges, and gives any maximum of the density on a bond between two like atoms of a non-metal or metalloid to those atoms.", "Electrons between the atoms, as in an electride, count as an atom's unless the density has a maximum there.", "The values leave out spin–orbit coupling."], "values": {"mean_charges_e": {"Li": 0.87, "Ag": -0.78, "Sn": -0.48}, "mean_basin_volumes_Å3": {"Li": 4.0, "Ag": 27.7, "Sn": 34.8}}, "structure": {"origin_choice": 2, "cell": {"a": 4.57, "c": 20.14}, "sites": [["Li", "8e", 0, 0.25, 0.0502], ["Ag", "4a", 0, 0.75, 0.125], ["Sn", "8e", 0, 0.25, 0.2035]], "relaxed_in": "r²SCAN", "starting_structure": "a calculated one from the Materials Project"}, "ground_state": {"method": "r²SCAN", "program": "our DFT code", "energy_above_hull_meV_per_atom": 0, "magnetic_order": "none"}, "run_times": {"this_property": ["Our DFT code, r²SCAN single point with Bader charges (10 atoms, 512 k-points): 19 s on 4 vCPUs (AMD EPYC)."]}}